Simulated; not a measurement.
{"formula": "Li5Mn6O12", "space_group": "P1", "property": "refractive index and optical absorption", "method": {"name": "r²SCAN+U by independent particles, moved to HSE06's gap, without excitons, local fields, phonons or spin–orbit coupling", "program": "dft", "known_error": "We have no test on magnets, and in our tests on 54 other crystals with direct gaps over 1.2 eV, it missed the refractive index measured below the gap by 3% on average."}, "notes": ["In a magnet one shift for all transitions is crude, and those within an ion's own shell, which colour many such crystals, are missing.", "The onsets share the error of HSE06's gap. In our tests on 44 magnetic insulators of 3d metals, HSE06 missed the measured gap, mostly an edge of absorption, by 0.7 eV on average, and was usually too wide.", "The remaining notes are on the crystal's structure and ground state.", "In our tests on oxides, the gap in r²SCAN with a U missed measured ones by 0.5 eV on average, and was about as often too wide as too narrow.", "r²SCAN+U can choose the wrong magnetic order, or give one to a crystal that really has none."], "values": {"refractive_index_at_long_wavelengths": 2.11, "electronic_permittivity": 4.45, "refractive_index_at_589_nm": 2.19, "refractive_index_at_589_nm_by_polarisation": {"at 53° from b": 1.96, "at 37° from a": 2.2, "at 44° from c": 2.4}, "birefringence_at_long_wavelengths": 0.382, "birefringence_at_589_nm": 0.439, "abbe_number": 16, "onset_of_direct_absorption_at_1_per_μm_eV": 3.03, "onset_above_band_gap_eV": 0.33, "onset_of_direct_absorption_at_10_per_μm_eV": 4.5, "direct_absorption_at_589_nm_per_μm": 0, "efficiency_of_an_ideal_solar_cell_0.5_μm_thick_by_direct_absorption_percent": 4.0}, "structure": {"cell": {"a": 6.075, "b": 6.444, "c": 6.423, "alpha": 98, "beta": 104.01, "gamma": 111.34}, "sites": [["Li", "1a", 0, 0, 0], ["Li", "1a", 0.0126, 0.3473, 0.3407], ["Li", "1a", 0.5014, 0.3488, 0.3429], ["Li", "1a", 0.5192, 0.9973, 0.9895], ["Li", "1a", 0.9621, 0.656, 0.6681], ["Mn", "1a", 0.2581, 0.5118, 0.9997], ["Mn", "1a", 0.2659, 0.1837, 0.6692], ["Mn", "1a", 0.2706, 0.8467, 0.3364], ["Mn", "1a", 0.7628, 0.8399, 0.3438], ["Mn", "1a", 0.7617, 0.1724, 0.6725], ["Mn", "1a", 0.7578, 0.509, 0.0073], ["O", "1a", 0.0901, 0.3872, 0.6801], ["O", "1a", 0.1514, 0.7582, 0.0163], ["O", "1a", 0.1597, 0.093, 0.3532], ["O", "1a", 0.3671, 0.5959, 0.3121], ["O", "1a", 0.3742, 0.2701, 0.9855], ["O", "1a", 0.4267, 0.9714, 0.6579], ["O", "1a", 0.6564, 0.7569, 0.0299], ["O", "1a", 0.6576, 0.4144, 0.687], ["O", "1a", 0.6579, 0.0906, 0.3586], ["O", "1a", 0.8645, 0.2582, 0.9873], ["O", "1a", 0.8775, 0.5979, 0.3284], ["O", "1a", 0.8905, 0.9415, 0.6606]], "relaxed_in": "r²SCAN+U (U = 1.7 eV on Mn)", "starting_structure": "a calculated one from the Materials Project"}, "ground_state": {"method": "r²SCAN+U", "program": "dft", "energy_above_hull_meV_per_atom": 38, "magnetic_order": "antiferromagnetic"}, "notes_on_the_results": {"notes": ["Every transition is moved up by 1.30 eV, which makes the least direct gap 2.87 eV, as in HSE06. The band gap in HSE06 is 2.70 eV, and without phonons nothing is absorbed between the two. The calculated cell, of 46 atoms, is nearly 12 copies of a smaller one, whose bands it folds together, so the least direct gap here may be an indirect gap of that smaller cell.", "The transition across r²SCAN+U's least direct gap is forbidden or nearly so: its Kane energy 2|p|²/m is under 0.01 eV. The first transition at that point whose mean Kane energy is 1 eV or more lies 2.45 eV higher.", "Some polarisation reaches 1 per μm at 3.01 eV, and at 3.45 eV all of them do, a spread of 0.44 eV. The first polarisation lies at 42° from c and the last at 28° from b, 84° apart.", "Up to 10 eV, the mean ε₂, smoothed by 0.1 eV, has peaks of 0.93 at 3.6 eV, 5.5 at 5.6 eV and 5.8 at 7.0 eV.", "Sunlight (AM1.5G) offers 4.0 mA/cm² above the band gap of 2.70 eV, of which a film 500 nm thick on a mirror, with no reflection at its front, absorbs 1.8 by direct transitions. With only the radiative loss of a perfect absorber with that gap, a film's efficiency would be 4.0%."]}, "run_times": {"this_property": ["HSE06 single point with band energies (46 atoms, 24 k-points, bands at 4 k-points, spin-polarised): 2.8 min on 32 vCPUs (Intel Xeon).", "r²SCAN+U single point with independent-particle optics (46 atoms, 105 k-points, 346 bands, k·p interpolation between the k-points, spin-polarised): 4.7 min on 16 vCPUs (AMD EPYC).", "r²SCAN+U single point with independent-particle optics (46 atoms, 105 k-points, 1 k-point for the optics, 120 empty bands, spin-polarised): 12 min on 16 vCPUs (Intel Xeon).", "Together these used 5.9 vCPU-hours."]}}